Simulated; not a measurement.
{"formula": "Hf2ON2", "space_group": "P1", "property": "orbital make-up of the electronic states", "method": {"name": "r²SCAN, with Löwdin's projections of the states", "program": "our DFT code", "known_error": "In our tests on 61 crystals, our DFT code and VASP agreed within 0.05 eV on a centre and 1 point on a share nine times in ten, but another choice of orbitals often changes a share by 10 to 60% of itself, and typically moves a centre by 0.1 eV, or by 0.3 for an early metal's d and 0.7 for a metal's p."}, "notes": ["Our DFT code projects the states on free atoms' orbitals, made orthogonal by Löwdin's method, and our own script averages over energy, so counts and shares are approximate.", "A shell's centre is the mean energy of the middle 80% of its filled states, over all its element's atoms, and its marks are the means around their 10% and 90% points. Its count includes its share of the bonds, so a formally empty shell has one too.", "What a shell has below the lowest energy that is counted, as in the 2s bands of N, O and F, is left out, so its count can be short.", "Energies are from the valence-band top, and states are counted down to −12 eV. A shell may have gaps between its marks, so its centre is a mean and needn't be a level. Weight in a distant band can pull a mark far out, and the centre too.", "The shares of the highest filled and the lowest empty state are means over any states that are degenerate with them. Those within 0.3 eV can differ, since a flatter band nearby can outweigh that state.", "The rest of the states lies in shells that aren't named, such as most elements' outer s, or in no orbital, as between the atoms. Most metals' empty p shells aren't projected on, so their neighbours' counts and shares take in part of that weight.", "These states are calculated without spin–orbit coupling, which would split Hf 5d.", "The remaining notes are on the crystal's structure and ground state.", "The gap in r²SCAN is typically 20 to 30% too narrow, by our tests."], "values": {"filled_shells": {"Hf 5d": {"electrons_per_atom": 1.9, "centre_eV": -3.37, "lower_mark_eV": -5.3, "upper_mark_eV": -1.3}, "O 2p": {"electrons_per_atom": 5.0, "centre_eV": -4.16, "lower_mark_eV": -5.5, "upper_mark_eV": -1.7}, "N 2p": {"electrons_per_atom": 4.2, "centre_eV": -2.21, "lower_mark_eV": -4.3, "upper_mark_eV": -0.6}}, "shares_within_0.3_eV_of_the_valence_band_top_percent": {"N 2p": 80, "Hf 5d": 10, "O 2p": 6, "the rest": 4}, "shares_within_0.3_eV_of_the_conduction_band_bottom_percent": {"Hf 5d": 89, "N 2p": 6, "O 2p": 2, "the rest": 2}, "shares_of_the_highest_filled_state_percent": {"N 2p": 82, "Hf 5d": 9, "O 2p": 5, "the rest": 4}, "shares_of_the_lowest_empty_state_percent": {"Hf 5d": 91, "N 2p": 6, "O 2p": 2, "the rest": 2}}, "structure": {"cell": {"a": 8.692, "b": 8.697, "c": 8.7, "alpha": 109.37, "beta": 109.34, "gamma": 109.49}, "sites": [["Hf", "1a", 0, 0, 0], ["Hf", "1a", 0.0036, 0.5179, 0.5026], ["Hf", "1a", 0.0266, 0.2865, 0.7394], ["Hf", "1a", 0.2073, 0.7483, 0.9542], ["Hf", "1a", 0.2368, 0.9644, 0.6989], ["Hf", "1a", 0.2468, 0.4747, 0.213], ["Hf", "1a", 0.279, 0.247, 0.5212], ["Hf", "1a", 0.4467, 0.2072, 0.2286], ["Hf", "1a", 0.479, 0.4891, 0.9697], ["Hf", "1a", 0.4891, 0.9888, 0.4798], ["Hf", "1a", 0.5254, 0.7816, 0.7427], ["Hf", "1a", 0.7127, 0.758, 0.4595], ["Hf", "1a", 0.7366, 0.0313, 0.2706], ["Hf", "1a", 0.75, 0.5363, 0.786], ["Hf", "1a", 0.7831, 0.2551, 0.0304], ["Hf", "1a", 0.9613, 0.7106, 0.2399], ["O", "1a", 0.0248, 0.2603, 0.4729], ["O", "1a", 0.515, 0.4667, 0.23], ["O", "1a", 0.5309, 0.0499, 0.7612], ["O", "1a", 0.538, 0.2717, 0.5233], ["O", "1a", 0.7207, 0.2741, 0.2524], ["O", "1a", 0.7272, 0.7713, 0.2166], ["O", "1a", 0.771, 0.7657, 0.7174], ["O", "1a", 0.9739, 0.2244, 0.9381], ["N", "1a", 0.0355, 0.5057, 0.2595], ["N", "1a", 0.2217, 0.2407, 0.2615], ["N", "1a", 0.2239, 0.9655, 0.4418], ["N", "1a", 0.2326, 0.0178, 0.9558], ["N", "1a", 0.2501, 0.2285, 0.7573], ["N", "1a", 0.2671, 0.5458, 0.0071], ["N", "1a", 0.267, 0.7297, 0.7269], ["N", "1a", 0.4518, 0.7269, 0.4587], ["N", "1a", 0.4635, 0.9605, 0.219], ["N", "1a", 0.485, 0.5335, 0.7479], ["N", "1a", 0.7155, 0.449, 0.977], ["N", "1a", 0.7526, 0.9892, 0.0236], ["N", "1a", 0.7698, 0.0327, 0.5356], ["N", "1a", 0.9418, 0.483, 0.71], ["N", "1a", 0.9563, 0.7381, 0.5003], ["N", "1a", 0.9999, 0.7732, 0.0325]], "relaxed_in": "r²SCAN", "starting_structure": "a calculated one from the Materials Project"}, "ground_state": {"method": "r²SCAN", "program": "our DFT code", "energy_above_hull_meV_per_atom": 1, "magnetic_order": "none"}, "run_times": {"this_property": ["Our DFT code, r²SCAN single point with density of states (40 atoms, 4×4×4 k-mesh, 8×8×8 k-mesh for the density of states): 14 min on 16 vCPUs (AMD EPYC)."]}}